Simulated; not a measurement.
{"reaction": "Ta(NtBu)(OiPr)3 → Ta(NtBu)(OH)(OiPr)2 + propene", "what": "Loss of an alkene from OiPr in (tert-butylimido)triisopropoxotantalum, in the gas", "ligands": {"NtBu": "tert-butylimido", "OiPr": "isopropoxo", "OH": "hydroxo"}, "about": "Each species is calculated as one uncharged molecule in vacuum, in its lowest form found, whatever its form in a real solid, liquid or vapour. Molecules are chosen to fill series, and some have never been made.", "series": ["Loss of an alkene from OiPr in M(NtBu)(OiPr)3, in the gas", "Loss of an alkene from X in Ta(NtBu)X3, in the gas", "Loss of an alkene from OiPr in Ta(OiPr)3Z (Z doubly bound), in the gas"], "method": {"program": "The DFT code, in Gaussian basis sets, with all electrons and scalar relativity (X2C).", "structures": "Shapes, conformers and spins were searched with the learned potential OrbMol-v2. The lowest few of each spin were then relaxed in PBE0-D3(BJ), which also gave the harmonic vibrations. That used x2c-TZVPPall on C and H, and the energies' basis on other atoms.", "energies": "Single points on those structures, each with a search for lower electronic states, in x2c-TZVPPall (quadruple zeta from K on) with added diffuse functions, and with no counterpoise correction. Open shells are unrestricted, and so is a singlet where that lowers it. Each species has the spin that is lowest in ωB97M-V, which is the main method. ωB97M(2) is a double hybrid.", "thermal_terms": "An ideal gas at 1 bar, of rigid rotors with PBE0-D3(BJ)'s unscaled harmonic vibrations. The entropy of modes under about 100 cm⁻¹ is damped by Grimme's formula. Only one conformer counts, so entropies and free energies of floppy molecules are rough. All the methods share these terms, and the spin–orbit shift.", "charges_and_bond_orders": "Intrinsic charges and spin populations come from the DFT code's own form of intrinsic atomic orbitals, and bond orders are Wiberg–Mayer indices in similar orbitals.", "spin_orbit_coupling": "Its shift is that of self-consistent two-component PBE0, in a triple-zeta basis with spin–orbit core potentials on heavy atoms. A light degenerate radical has its first-order lowering instead, and a free F, Cl or Br atom has its hydride's shift plus that lowering (an atom's from the DFT code's built-in PBE atom)."}, "check_against_measurements": "This kind of step is unchecked, as the check had no such case. On 16 measured enthalpies of reductive elimination (of H2, CH4, SiH4 or a halogen, mostly from groups 13 and 14), ωB97M-V is off by a mean of 11 kJ/mol (3.7%), and passes the marks that were set beforehand.", "check_of_the_search": "Of 139 random reactions that were searched again, with 2.5 times the effort and other random starts, 0 of 263 species and 2 of 32 saddles came out over 4 kJ/mol lower. The largest fall in a barrier was 41 kJ/mol (13%). The reaction enthalpies moved by a mean of 0.1 kJ/mol (0.04%). That leaves out 1 whose repeat hadn't ended.", "products_less_reactants": {"enthalpy_at_298_K_kJ_per_mol": {"ωB97M-V": 74.1, "PBE0-D3(BJ)": 82.6, "r²SCAN-D4": 76.8, "ωB97M(2)": 77.7}, "agreement": "The 4 values agree on its sign. They span 8 kJ/mol, or 11% of ωB97M-V's.", "its_parts_kJ_per_mol": {"ωB97M-V electronic energy": 85.7, "spin–orbit shift": 0.0, "PBE0-D3(BJ) zero-point energy": -13.9, "heating to 298 K": 2.4}, "PBE0-D3(BJ)_entropy_at_298_K_J_per_mol_K": 201, "ωB97M-V_Gibbs_energy_at_1_bar_kJ_per_mol": {"298 K": 14, "500 K": -29, "700 K": -72}, "D3(BJ)_dispersion's_part_of_PBE0's_value_kJ_per_mol": 19.4}, "barrier": {"path": "One step, in the reactant's spin, in which a hydrogen moves from the alkyl group's second carbon to the ligand's donor atom, whose bond to that group breaks. No other mechanism was searched, and one may be faster.", "search": "It's the lowest found in 48 tries with the learned potential OrbMol-v2, refined in PBE0-D3(BJ). It was followed downhill to both sides in PBE0-D3(BJ) too.", "check_against_measurements": "This kind of step is unchecked, as the check had no such case. A check on 9 measured activation energies (of β-hydride elimination from alkyls of B, Al and Ga, and of the decay of SiH4, Si2H6 and GeH4) missed its marks, as only 5 gave a saddle in PBE0. With ωB97M-V added for such saddles, 9 of the same cases give one, and ωB97M-V is off by a mean of 10 kJ/mol (6.3%), and most on Si2H6, whose saddle lies under its products. Its changes between like molecules are 83% off, and too few are clear for a verdict.", "from_the_separate_reactants_to_the_saddle_without_tunnelling": {"enthalpy_at_298_K_kJ_per_mol": {"ωB97M-V": 256.0, "PBE0-D3(BJ)": 248.4, "r²SCAN-D4": 230.5, "ωB97M(2)": 255.2}, "agreement": "The 4 values agree on its sign. They span 25 kJ/mol, or 10% of ωB97M-V's.", "its_parts_kJ_per_mol": {"ωB97M-V electronic energy": 277.3, "spin–orbit shift": -0.2, "PBE0-D3(BJ) zero-point energy": -22.2, "heating to 298 K": 1.1}, "PBE0-D3(BJ)_entropy_at_298_K_J_per_mol_K": 18, "ωB97M-V_Gibbs_energy_at_1_bar_kJ_per_mol": {"298 K": 251, "500 K": 247, "700 K": 244}, "D3(BJ)_dispersion's_part_of_PBE0's_value_kJ_per_mol": 1.6}, "saddle_in_PBE0-D3(BJ)": {"imaginary_wavenumber_cm⁻¹": 1608, "breaking": [{"bond": "C–H", "length_Å": 1.287, "order": 0.47}, {"bond": "O–C", "length_Å": 2.098, "order": 0.29}], "forming": [{"bond": "O–H", "length_Å": 1.382, "order": 0.28}], "moving_hydrogen's_intrinsic_charge_e": 0.34, "centre's_intrinsic_charge_e": 1.58, "atoms_Å": "Ta 0.000 0.000 0.000; C -2.569 2.146 -2.151; C -1.149 2.481 -1.687; C -0.259 2.699 -2.912; C -1.189 3.761 -0.851; N -0.629 1.405 -0.905; H -2.563 1.248 -2.771; H -3.213 1.961 -1.289; H -2.996 2.965 -2.735; H -0.209 1.786 -3.508; H 0.757 2.956 -2.604; H -0.643 3.506 -3.541; H -1.832 3.626 0.020; H -1.574 4.600 -1.437; H -0.190 4.021 -0.497; C 4.179 0.695 0.625; C 3.438 1.453 -0.291; C 2.729 2.695 0.061; O 1.865 0.076 -0.108; H 4.943 0.026 0.248; H 4.328 1.100 1.619; H 3.065 0.052 0.579; H 3.501 1.209 -1.345; H 3.361 3.536 -0.250; H 1.778 2.770 -0.466; H 2.563 2.771 1.135; C -2.910 -1.890 -1.414; C -1.459 -2.219 -1.703; C -1.031 -1.770 -3.087; O -0.631 -1.639 -0.726; H -3.068 -0.811 -1.476; H -3.572 -2.379 -2.132; H -3.183 -2.222 -0.411; H -1.320 -3.305 -1.627; H -1.143 -0.687 -3.176; H 0.016 -2.022 -3.263; H -1.639 -2.248 -3.857; C -2.645 1.127 2.265; C -1.218 0.924 2.734; C -0.483 2.238 2.917; O -0.519 0.103 1.831; H -3.147 0.166 2.145; H -2.648 1.639 1.300; H -3.211 1.727 2.981; H -1.233 0.391 3.693; H -0.446 2.777 1.967; H -0.984 2.868 3.655; H 0.539 2.056 3.254"}}, "rates": {"method": "Transition-state theory for this one path, with no tunnelling or recrossing. It's capped where the step or its reverse would outrun the collisions of hard spheres 5 Å across. It's the forward rate alone, in the high-pressure limit, so a small molecule at a reactor's pressure can be far slower, and a surface far faster. The rates aren't checked against measurements, and an error of 10 kJ/mol changes one 8-fold at 300 °C. The methods share their entropies, whose error can be tenfold too, and isn't in the spread.", "200 °C": {"log10_of_the_rate_per_s": {"ωB97M-V": -14.3, "PBE0-D3(BJ)": -13.5, "r²SCAN-D4": -11.5, "ωB97M(2)": -14.3}, "spread_across_methods_in_powers_of_ten": 2.8, "in_ωB97M-V": {"set_by": "the saddle", "ΔH_kJ_per_mol": 257, "log10_of_the_prefactor_of_exp(−ΔH/RT)_per_s": 14.0}}, "300 °C": {"log10_of_the_rate_per_s": {"ωB97M-V": -9.3, "PBE0-D3(BJ)": -8.6, "r²SCAN-D4": -7.0, "ωB97M(2)": -9.3}, "spread_across_methods_in_powers_of_ten": 2.3, "in_ωB97M-V": {"set_by": "the saddle", "ΔH_kJ_per_mol": 257, "log10_of_the_prefactor_of_exp(−ΔH/RT)_per_s": 14.1}}, "400 °C": {"log10_of_the_rate_per_s": {"ωB97M-V": -5.8, "PBE0-D3(BJ)": -5.2, "r²SCAN-D4": -3.8, "ωB97M(2)": -5.7}, "spread_across_methods_in_powers_of_ten": 2.0, "in_ωB97M-V": {"set_by": "the saddle", "ΔH_kJ_per_mol": 258, "log10_of_the_prefactor_of_exp(−ΔH/RT)_per_s": 14.2}}}, "species": [{"species": "Ta(NtBu)(OiPr)3", "name": "(tert-butylimido)triisopropoxotantalum", "formula": "C13H30NO3Ta", "spin": "singlet", "starts_relaxed": {"by the learned potential": 56, "by DFT, until clearly higher": 2}, "in_PBE0-D3(BJ)": {"bonds_to_the_centre": [{"ligand": "NtBu", "count": 1, "distances_Å": {"Ta–N": 1.773}, "bond_order": 1.95, "relaxed_force_constant_N_per_m": 753, "ligand's_intrinsic_charge_e": -0.51}, {"ligand": "OiPr", "count": 3, "distances_Å": {"Ta–O": 1.894}, "bond_order": 0.94, "relaxed_force_constant_N_per_m": 394, "ligand's_intrinsic_charge_e": -0.36}], "angles_degrees": {"N–Ta–O": [110], "O–Ta–O": [109]}, "centre's_charge_e": {"intrinsic": 1.6, "Bader": 2.75}, "dipole_moment_D": 0.97, "highest_filled_level_eV": -6.74, "orbital_gap_eV": 6.5, "zero_point_energy_kJ_per_mol": 1106.7, "entropy_at_298_K_J_per_mol_K": 691, "strongest_harmonic_infrared_bands_[cm⁻¹,km/mol]": [[1027, 389], [1172, 763], [1351, 206], [3021, 156], [3131, 379]], "atoms_Å": "Ta 0.000 0.000 0.000; C -1.354 2.300 -2.961; C -1.898 2.063 -1.552; C -1.939 3.391 -0.794; C -3.312 1.488 -1.644; N -1.050 1.141 -0.859; H -0.356 2.739 -2.916; H -1.288 1.357 -3.506; H -2.002 2.979 -3.520; H -0.933 3.801 -0.692; H -2.353 3.247 0.205; H -2.559 4.121 -1.321; H -3.307 0.554 -2.207; H -3.985 2.188 -2.145; H -3.705 1.284 -0.647; C 2.414 2.627 -0.888; C 2.665 1.162 -1.186; C 2.486 0.831 -2.654; O 1.816 0.353 -0.404; H 2.549 2.830 0.175; H 3.100 3.261 -1.452; H 1.390 2.890 -1.161; H 3.690 0.910 -0.888; H 3.178 1.408 -3.270; H 2.668 -0.230 -2.830; H 1.465 1.064 -2.967; C -2.683 -2.483 -0.736; C -1.279 -2.555 -1.304; C -1.217 -2.114 -2.752; O -0.405 -1.777 -0.518; H -3.054 -1.457 -0.787; H -3.363 -3.126 -1.299; H -2.689 -2.803 0.307; H -0.919 -3.588 -1.231; H -1.553 -1.078 -2.839; H -0.194 -2.177 -3.128; H -1.855 -2.741 -3.377; C -2.428 0.823 2.635; C -0.932 0.899 2.862; C -0.422 2.326 2.888; O -0.250 0.164 1.871; H -2.760 -0.217 2.620; H -2.682 1.280 1.677; H -2.967 1.347 3.426; H -0.692 0.419 3.818; H -0.640 2.818 1.937; H -0.899 2.895 3.689; H 0.657 2.343 3.046"}}, {"species": "Ta(NtBu)(OH)(OiPr)2", "name": "(tert-butylimido)(hydroxo)diisopropoxotantalum", "formula": "C10H24NO3Ta", "spin": "singlet", "starts_relaxed": {"by the learned potential": 52, "by DFT, until clearly higher": 2}, "in_PBE0-D3(BJ)": {"bonds_to_the_centre": [{"ligand": "NtBu", "count": 1, "distances_Å": {"Ta–N": 1.769}, "bond_order": 1.98, "relaxed_force_constant_N_per_m": 763, "ligand's_intrinsic_charge_e": -0.49}, {"ligand": "OH", "count": 1, "distances_Å": {"Ta–O": 1.917}, "bond_order": 0.92, "relaxed_force_constant_N_per_m": 369, "ligand's_intrinsic_charge_e": -0.4}, {"ligand": "OiPr", "count": 2, "distances_Å": {"Ta–O": 1.891}, "bond_order": 0.94, "relaxed_force_constant_N_per_m": 400, "ligand's_intrinsic_charge_e": -0.36}], "angles_degrees": {"N–Ta–O": [109, 110], "O–Ta–O": [108, 109, 110]}, "centre's_charge_e": {"intrinsic": 1.61, "Bader": 2.76}, "dipole_moment_D": 1.61, "highest_filled_level_eV": -6.83, "orbital_gap_eV": 6.5, "zero_point_energy_kJ_per_mol": 883.4, "entropy_at_298_K_J_per_mol_K": 627, "strongest_harmonic_infrared_bands_[cm⁻¹,km/mol]": [[586, 150], [1028, 248], [1170, 399], [1355, 239], [3132, 254]], "atoms_Å": "Ta 0.000 0.000 0.000; C 0.540 -3.884 0.750; C -0.369 -3.168 -0.248; C 0.001 -3.587 -1.671; C -1.824 -3.541 0.032; N -0.206 -1.752 -0.121; H 1.587 -3.650 0.552; H 0.413 -4.967 0.684; H 0.307 -3.571 1.769; H -0.107 -4.666 -1.802; H 1.034 -3.313 -1.891; H -0.646 -3.085 -2.393; H -2.489 -3.012 -0.654; H -1.981 -4.615 -0.091; H -2.098 -3.268 1.052; O -0.523 0.811 -1.656; H -0.848 0.376 -2.442; C 3.029 -0.863 1.967; C 3.072 -0.139 0.637; C 3.510 -1.040 -0.500; O 1.808 0.421 0.356; H 2.707 -0.187 2.760; H 2.326 -1.698 1.916; H 4.014 -1.257 2.227; H 3.770 0.703 0.712; H 4.506 -1.444 -0.312; H 2.811 -1.872 -0.605; H 3.532 -0.487 -1.440; C -1.374 -0.718 3.324; C -1.984 0.326 2.411; C -3.281 -0.141 1.782; O -1.065 0.688 1.404; H -1.155 -1.625 2.756; H -0.444 -0.350 3.759; H -2.060 -0.972 4.135; H -2.178 1.237 2.991; H -3.104 -1.040 1.188; H -4.023 -0.372 2.548; H -3.688 0.632 1.128"}}, {"species": "propene", "name": "propene", "formula": "C3H6", "smiles": "C=CC", "spin": "singlet"}], "run_times": ["search over shapes, conformers and spins, with the learned potential OrbMol-v2, 3 runs (9 to 48 atoms): 18 to 1,021 s each on 4 vCPUs (AMD EPYC).", "PBE0-D3(BJ) relaxations and vibrations, in the DFT code (48 atoms): 880 s on 32 vCPUs (AMD EPYC).", "single points in four functionals, with PBE0's charges and bond orders, in the DFT code, 2 runs (48 atoms): 343 to 366 s each on 32 vCPUs (AMD EPYC).", "PBE0-D3(BJ) relaxations and vibrations, in the DFT code (39 atoms): 976 s on 16 vCPUs (AMD EPYC).", "single points in four functionals, with PBE0's charges and bond orders, in the DFT code (39 atoms): 361 s on 16 vCPUs (AMD EPYC).", "PBE0-D3(BJ) relaxations and vibrations, in the DFT code (9 atoms): 12 s on 4 vCPUs (AMD EPYC).", "single points in four functionals, with PBE0's charges and bond orders, in the DFT code (9 atoms): 27 s on 4 vCPUs (AMD EPYC).", "PBE0 single points without and with spin–orbit coupling, in the DFT code, 3 runs (39 to 48 atoms): 39 to 132 s each on 16 vCPUs (AMD EPYC, Intel Xeon).", "PBE0 single points without and with spin–orbit coupling, in the DFT code (9 atoms): 4 s on 4 vCPUs (AMD EPYC).", "search for the saddle point, with the learned potential OrbMol-v2 (48 atoms): 2,220 s on 4 vCPUs (AMD EPYC).", "PBE0-D3(BJ) saddle search and vibrations, in the DFT code (48 atoms): 1,565 s on 32 vCPUs (AMD EPYC)."]}